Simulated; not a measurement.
{"formula": "LuTaO4", "space_group": "P2/c", "property": "core-level shift in X-ray photoemission", "of": {"line": "O 1s", "reference": "IrO₂, in space group 136"}, "method": {"name": "r²SCAN without spin–orbit coupling, with a core electron taken out of one atom in a supercell of 48 atoms, and the valence electrons relaxed (ΔSCF). Our own script subtracts the reference crystal's result", "program": "VASP 6.6.1, with our DFT code and pydefect 0.10.1 for a charged supercell's images", "known_error": "In our tests on 16 lines of oxides with a gap, 11 shifts were 0.4 to 1.5 eV above the measured ones, by 1.1 on average, and the others, which were Ti's and those of the narrow-gap Bi₂O₂Se, were up to 0.8 below them."}, "notes": ["The hole leaves the supercell charged. The screening part includes a correction of +0.57 eV for its periodic images, with the electrons' permittivity of 4.3 to 4.6 that our DFT code gives in r²SCAN.", "Counted from the valence band's top, as the known error's measurements of such crystals are too, a shift tells as much of that top as of the atom's charge. Counted from the Fermi level, as most spectra are, the line would lie higher by up to that top's real distance from the conduction band. The top is r²SCAN's, whose error differs between kinds of state, so a small shift between two crystals with unlike tops may be the functional's.", "The f states of Lu are treated as ordinary bands, without spin–orbit coupling or a correction for their correlation. If they lie at the valence band's top, the energy, which is counted from there, is less sure than usual.", "The sites of O are numbered as the structure lists them, and a value without a site is the mean over its atoms.", "A positive shift is a higher binding energy than the reference's. The initial-state part is from the level's depth in the ground state, and the screening part is positive where the hole is screened less well than in the reference. Satellites, vibrations and surfaces are left out.", "The level's depth is from the crystal's own cell, and the screening part from two runs of the supercell with the same settings, with the hole and without. There the hole's atom is a species of its own, and the others may have softer PAW files.", "The reference was calculated at its measured structure.", "The remaining notes are on the crystal's structure and ground state.", "In a wide-gap oxide of Ti, V, Nb, Ta, Mo or W, the gap in r²SCAN is typically 0 to 15% below the measured edge of absorption, by our tests.", "With spin–orbit coupling a gap in r²SCAN is usually too narrow, so it needn't be nearer the real one than the gap without."], "structure": {"cell": {"a": 5.054, "b": 5.428, "c": 5.232, "beta": 96.04}, "sites": [["Lu", "2e", 0, 0.2309, 0.25], ["Ta", "2f", 0.5, 0.6967, 0.25], ["O", "4g", 0.2476, 0.0833, 0.595], ["O", "4g", 0.267, 0.4326, -0.0008]], "relaxed_in": "r²SCAN", "starting_structure": "a calculated one from the Materials Project"}, "values": {"binding_energy_from_the_valence_band_top_eV": 527.95, "binding_energy_shift_eV": -2.05, "initial_state_part_eV": -3.67, "screening_part_eV": 1.62, "binding_energy_from_the_valence_band_top_by_site_eV": {"O1": 527.8, "O2": 528.1}, "binding_energy_shift_by_site_eV": {"O1": -2.2, "O2": -1.9}, "initial_state_part_by_site_eV": {"O1": -3.81, "O2": -3.53}, "screening_part_by_site_eV": {"O1": 1.61, "O2": 1.63}, "counted_from": "the valence band's top", "reference_counted_from": "the Fermi level"}, "ground_state": {"method": "r²SCAN", "program": "our DFT code", "energy_above_hull_meV_per_atom": 0, "magnetic_order": "none"}, "run_times": {"this_property": ["Our DFT code, r²SCAN DFPT permittivity and Born charges with their ground state (12 atoms, 72 k-points, 288-point k-mesh for the field's response in a reduced basis): 66 s on 16 vCPUs (AMD EPYC).", "pydefect, image-charge correction: 2 s on 4 vCPUs (AMD EPYC).", "Its runs, timed or not, include those on its reference."]}}